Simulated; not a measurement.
{"formula": "Fe3CoPt12", "space_group": "P4/mmm", "property": "Bader charges", "method": {"name": "r²SCAN, with Bader's analysis of the density", "program": "our DFT code", "known_error": "In our tests on over 100 crystals, our DFT code's and VASP's mean charges of an element differed by 0.01 e in the median, and by about 0.3 e at most, in perchlorates, where our DFT code's match a calculation with all the electrons."}, "notes": ["Sites are numbered by element in the order of the structure's list, and are given only where an element's atoms differ by 0.05 e or more.", "A Bader charge is not an oxidation state: in a salt it's usually smaller, and in an alloy it also counts how the atoms share the space.", "Our own script averages the atoms' charges, and gives any maximum of the density on a bond between two like atoms of a non-metal or metalloid to those atoms.", "Electrons between the atoms, as in an electride, count as an atom's unless the density has a maximum there.", "The values leave out spin–orbit coupling.", "The remaining notes are on the crystal's structure and ground state.", "r²SCAN can give a metal moments that are too large, or that the real one lacks, and can choose the wrong order."], "caution": "The crystal's structure or ground state is in some doubt; see the notes after the results.", "structure": {"cell": {"a": 3.875, "c": 15.562}, "sites": [["Fe", "1a", 0, 0, 0], ["Fe", "2g", 0, 0, 0.2525], ["Co", "1b", 0, 0, 0.5], ["Pt", "1c", 0.5, 0.5, 0], ["Pt", "1d", 0.5, 0.5, 0.5], ["Pt", "2h", 0.5, 0.5, 0.25], ["Pt", "4i", 0, 0.5, 0.1252], ["Pt", "4i", 0, 0.5, 0.375]], "relaxed_in": "r²SCAN", "starting_structure": "a calculated one from the Alexandria database"}, "values": {"mean_charges_e": {"Fe": 1.05, "Co": 0.78, "Pt": -0.33}, "charges_of_unlike_sites_e": {"Pt1": -0.35, "Pt2": -0.29, "Pt3": -0.34, "Pt4": -0.34, "Pt5": -0.31}, "mean_basin_volumes_Å3": {"Fe": 9.5, "Co": 9.8, "Pt": 16.3}}, "ground_state": {"method": "r²SCAN", "program": "our DFT code", "energy_above_hull_meV_per_atom": 0, "magnetic_order": "antiferromagnetic"}, "notes_on_the_results": {"notes": ["The remaining notes are on the crystal's structure and ground state.", "In its magnetic order, a distortion strains the crystal by up to 0.5% and shifts atoms by up to 0.01 Å, which is averaged out in the structure that is given."]}, "run_times": {"this_property": ["Our DFT code, r²SCAN single point with Bader charges (32 atoms, 324 k-points, spin-polarised): 4.9 min on 16 vCPUs (Intel Xeon)."]}}